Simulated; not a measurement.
{"fragment": "Al(Me-amd)(CH3)", "formula": "AlC5H12N2", "abbreviations": {"Me-amd": "N,N'-dimethylacetamidinate, C4H9N2"}, "face": "Rh(111)", "about": "Part of a network of reactions for the thermal atomic layer deposition of Rh on itself. The slab was cut from the crystal at rev-vdW-DF2's lattice (a = 3.811 Å), and is 6.6 Å thick, with its lowest 50% of atoms held. In rev-vdW-DF2's tests of this slab with Cl, CO and an adatom, a finer k-mesh than the energies' moved an energy of adsorption by up to 0.01 eV (0.6%), a wider cell (where the site was the same) by 0.04 eV (2.1%), and more held layers by 0.06 eV (3.0%), where the percentages are of those energies' mean size. The clean slab has no moment in rev-vdW-DF2, but r²SCAN+rVV10 has a magnetic state that is 3 meV an atom lower, which isn't used.", "method": "Plane-wave PAW DFT. rev-vdW-DF2 made the structures and vibrations, from starts that learned potentials proposed, and r²SCAN+rVV10, optB88-vdW and RPBE are single points on those structures. optB88-vdW is close kin to rev-vdW-DF2, so their agreement shows little, and RPBE has no dispersion, so it binds large fragments too weakly. A star marks what is adsorbed. Each fragment is alone in its cell on a clean face, where a film that grows is crowded and rough. Energies are electronic, with no zero-point energy unless they say so. The slab is Rh64, with its lowest 32 atoms held, in a cell of 1.01 nm² by 25 Å, with a dipole correction. Its k-mesh is 2×2 shifted for structures and 3×3 shifted for energies, which are extrapolated from a Gaussian smearing of 0.2 eV. Each energy had a search for lower electronic states. rev-vdW-DF2's also tested for a magnet, and the other methods have spin only where it found one. Free molecules and solids were relaxed in rev-vdW-DF2 too, in cells and meshes of their own, and each method has one cutoff for them and the slab. Atoms count as bonded within 1.22 times the sum of their covalent radii plus 0.1 Å, and hollows of different stacking aren't told apart. Wavenumbers are with the slab held still, so by the reduced mass the stretch of a bond to one of its atoms is too low, by up to about half where that atom is much the lighter.", "search": "The learned potential PET-MAD relaxed 112 starts, which were made by docking it at random sites. It then tried 96 changes to the lowest. Another learned potential relaxed 144 more starts. DFT relaxed 4 of the proposed structures.", "known_errors": ["Against 9 binding energies of H, O and small molecules on Ru, Rh and Ir, derived from measurements, the mean absolute error was 0.33 eV (29% of the mean size) in rev-vdW-DF2, 0.49 (43%) in r²SCAN+rVV10, 0.33 (29%) in optB88-vdW and 0.29 (25%) in RPBE. In rev-vdW-DF2, all of them were too strong. RPBE's error is mostly that of NH₃ and two alkanes, which it binds too weakly or not at all. In rev-vdW-DF2, 7 differences between them of over 0.2 eV (0.61 on average) were 25% off, and 100% had the right sign. So rev-vdW-DF2 missed our pass mark (0.2 eV and 25%, with differences under 50% off and 85% right in sign). Trends between faces are barely tested. No measured case had a halogen, a precursor or a large ligand, or was on Mo or a compound.", "In all 26 whole reactions that were checked against tabulated enthalpies (of metal halides, carbonyls and RuO₄), all four methods put the way from the gaseous precursor to the film too far uphill, by a mean 1.6 to 1.9 eV a molecule (47% to 57% of the mean size). Their spread doesn't show this error, and how it's shared among the steps is unknown.", "A random 75 early fragments were searched again, about three times as hard and from another seed. In rev-vdW-DF2 that found a state over 0.1 eV lower (3% of a mean formation energy) in 6 of them, by at most 0.8 eV. The larger ones among them had had about 50 to 65 starts on PET-MAD, where later ones have 112."], "first_starts_that_became_something_else_on_PET-MAD": {"Al(Me-amd)* + CH3*": 2}, "formation_energy_eV": {"reaction": "Al(solid) + 5 CH4(g) + 2 NH3(g) → Al(Me-amd)(CH3)* + 7 H2(g)", "rev-vdW-DF2": 1.3, "r²SCAN+rVV10": 1.54, "optB88-vdW": 1.06, "RPBE": 4.34, "range": "3.28 eV, 159% of their mean size (0.48 eV without RPBE)", "signs": "agree"}, "in_rev-vdW-DF2": {"bonded": "Al to 3 Rh; N to 1 Rh (×2); C to 1 Rh", "bonds_to_the_slab_Å": {"Al1–Rh(s)": [2.48, 2.79, 2.79], "N10–Rh(s)": [2.1], "C11–Rh(s)": [2.15], "N16–Rh(s)": [2.1]}, "own_bonds_Å": {"Al1–C2": 1.97, "Al1–N10": 1.97, "C6–N10": 1.46, "Al1–C11": 2.54, "N10–C11": 1.47, "C11–C12": 1.51, "Al1–N16": 1.97, "C11–N16": 1.47, "N16–C17": 1.46}, "bader_charge_e": 0.5, "bader_charges_e": {"Al1": 2.23, "C2": -0.7, "C6": 0.33, "N10": -1.17, "C11": 0.49, "C12": 0.02, "N16": -1.17, "C17": 0.33}, "work_function_eV": {"clean": 5.43, "with_it": 4.3}, "d_band_centre_of_the_bonded_atoms_when_clean_eV": -1.77, "largest_move_of_a_slab_atom_Å": 0.17, "wavenumbers_cm-1": "52 85 91 97 103 112 174 190 199 236 270 271 288 307 312 334 346 401 446 532 548 600 635 641 657 715 806 996 1020 1071 1078 1081 1120 1147 1148 1160 1194 1342 1382 1386 1391 1402 1405 1406 1413 1418 1428 1438 2828 2829 2884 2925 2926 2927 2995 2997 3003 3008 3013 3041", "poses_and_their_eV_above_it_on_the_structures_mesh": [["Al to 3 Rh; N to 1 Rh (×2); C to 1 Rh", 0.0], ["Al to 3 Rh; N to 1 Rh (×2)", 0.2], ["Al to 3 Rh; N to 1 Rh; C to 1 Rh; N to 2 Rh", 0.25]], "structure_Å": "Al1 0.00 0.00 2.19; C2 -0.90 -0.52 3.86; H3 -1.05 -1.61 3.90; H4 -1.89 -0.05 3.92; H5 -0.31 -0.21 4.74; C6 2.88 -1.02 2.86; H7 2.57 -2.07 2.75; H8 2.87 -0.76 3.94; H9 3.92 -0.93 2.49; N10 1.96 -0.17 2.12; C11 2.20 1.28 2.10; C12 3.15 1.83 3.15; H13 4.14 1.38 3.03; H14 2.78 1.61 4.17; H15 3.25 2.91 3.04; N16 0.82 1.79 2.12; C17 0.54 3.01 2.87; H18 0.75 2.87 3.94; H19 1.13 3.87 2.50; H20 -0.52 3.26 2.75; Rh(s) -1.05 -0.60 0.03; Rh(s) 0.33 1.80 0.08; Rh(s) 1.73 -0.61 0.08; Rh(s) 3.01 1.74 0.17"}, "run_times": ["a search for a fragment's poses with the learned potential PET-MAD (84 atoms): 607 s on 16 vCPUs (Intel Xeon).", "relaxations with a learned potential, and not DFT (84 atoms): 20 s on one shared H100.", "rev-vdW-DF2 relaxation of a slab, 5 runs (64 to 84 atoms): 27 to 187 s each on 16 vCPUs (AMD EPYC, Intel Xeon).", "rev-vdW-DF2 single point on a slab, with a search for lower electronic states, 3 runs (64 to 84 atoms): 18 to 446 s each on 16 vCPUs (AMD EPYC, Intel Xeon).", "r²SCAN+rVV10 single point on a slab, with a search for lower electronic states, 2 runs (64 to 84 atoms): 101 to 229 s each on 16 vCPUs (AMD EPYC).", "optB88-vdW single point on a slab, with a search for lower electronic states, 2 runs (64 to 84 atoms): 40 to 59 s each on 16 vCPUs (AMD EPYC).", "RPBE single point on a slab, with a search for lower electronic states, 2 runs (64 to 84 atoms): 29 to 155 s each on 16 vCPUs (AMD EPYC, Intel Xeon).", "rev-vdW-DF2 force constants of an adsorbate by finite differences in the DFT code, 4 runs (84 atoms): 416 to 1,050 s each on 16 vCPUs (AMD EPYC, Intel Xeon)."]}